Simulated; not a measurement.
{"formula": "Cu2NiBS4", "space_group": "I-4", "property": "band gap", "method": {"name": "HSE06, without phonons or spin–orbit coupling", "program": "dft", "known_error": "In our tests on 44 magnetic insulators of 3d metals, HSE06 missed the measured gap, mostly an edge of absorption, by 0.7 eV on average, and was usually too wide."}, "notes": ["Whether the gap is direct is judged in the zone of the magnetic cell, which is twice as large as the crystal's primitive cell and folds its bands.", "HSE06 can open a false gap in a magnetic chalcogenide, pnictide or intermetallic compound of V, Cr, Fe, Co or Ni that is really a metal, or make a real gap far too wide: in one of our tests three times the measured one.", "The remaining notes are on the crystal's structure and ground state.", "A non-collinear magnetic order, of which none was calculated, may be lower.", "Without a U, r²SCAN can turn an insulating sulfide or selenide with moments into a metal, as r²SCAN did GaV₄S₈ in our tests, though most such metals had no gap in HSE06 either.", "r²SCAN can give a metal moments that are too large, or that the real one lacks, and can choose the wrong order."], "values": {"band_gap_eV": 0.39, "gap_type": "indirect", "least_direct_gap_eV": 0.5}, "structure": {"cell": {"a": 5.02, "c": 9.869}, "sites": [["Cu", "2a", 0, 0, 0], ["Cu", "2c", 0, 0.5, 0.25], ["Ni", "2b", 0, 0, 0.5], ["B", "2d", 0, 0.5, 0.75], ["S", "8g", 0.217, 0.2749, 0.6354]], "relaxed_in": "r²SCAN", "starting_structure": "a calculated one from the Alexandria database"}, "ground_state": {"method": "r²SCAN", "program": "dft", "energy_above_hull_meV_per_atom": 5, "band_gap_eV": 0.0, "magnetic_order": "antiferromagnetic"}, "run_times": {"this_property": ["HSE06 single point with band energies, 3 runs (16 atoms, 64 k-points, spin-polarised): from 2.2 min to 2.6 min (both of those: bands at 7 k-points) on 16 vCPUs (AMD EPYC), summing to 7.2 min.", "PBEsol+U single point, 4 runs (16 atoms, 8 k-points, spin-polarised): 7 to 11 s each on 4 vCPUs (AMD EPYC), summing to 38 s.", "PBEsol+U search for the lowest filling of the orbitals (16 atoms, 8 k-points, spin-polarised, light settings): 1.9 min on 4 vCPUs (AMD EPYC).", "Together these used 2.1 vCPU-hours."]}}